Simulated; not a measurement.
{"series": "Cl on the dangling bonds in a stack of SiO₂ on relaxed Si₀.₂₅Ge₀.₇₅(001)", "what_changes": "the site", "about": "These values are gathered from the members' own records, and the series may have further members that aren't given here. A pair of members is compared in the methods that have both. The methods disagree on it if two put it in opposite orders, each by more than any stated margin, and it's otherwise too close to tell if one is within that margin. Signs are counted likewise. A percentage is null where the mean size is within the margin. Agreement between methods doesn't show that they're right.", "quantities": [{"quantity": "the binding energy against the free atoms or radicals, in eV, with the Fermi level at mid-gap in Si₀.₂₅Ge₀.₇₅", "methods_and_checks": ["Plane-wave PAW DFT, with waves that fade out about a cutoff of 510 eV and end at 561, the one k-point (¼, ¼, ¼) and 0.01 eV of Gaussian smearing. The meta-GGA r²SCAN and the screened hybrid HSE06 each relaxed all the atoms, at a fixed lattice. The learned potential PET-MAD proposed the forms. Each defect is in its lowest held charge, and a group such as OH is whole unless a note says otherwise. A layer's band edges are calculated apart, in the same functional on a k-mesh, and lined up by the potential at its inner atoms. They are the bulk material's, and lack a thin layer's confinement, though a monolayer's are those of the lone sheet. A crystal's have r²SCAN's shift from spin–orbit coupling, which nothing else has, and a glass's lie in the tails of its bands. Against 10 measured activation energies of H₂'s reaction with dangling bonds and of the H's loss, with zero-point terms, HSE06 was 0.35 eV off on average (16% of their size). That missed our marks, but beat predicting no change between like cases. The others' mean misses were: HISS 0.36 eV (17%), r²SCAN 0.39 eV (18%). At the Si and Ge of a channel, its barriers counted from H₂ in the gas were on average 0.33 eV too low (21%), and its energies to free an H atom 0.48 eV too high (18%). Some of the measured barriers count from H₂ dissolved in the oxide, which could move that first error by 0.1 eV (6%) either way. Those are all in Si, SiGe, SiC or SiO₂, and no other material's, passivant's or step's energy was checked. r²SCAN's anharmonic X–H stretches were on average 2.6% from 12 measured ones, some of them on free surfaces. That failed our check, as it did no better between like cases than predicting no change. Against 10 measured levels of dangling bonds at Si and SiC under SiO₂, HSE06 was 0.58 eV off on average (28% of the gap). That failed our check, as it did no better between like cases than predicting no change. On Si its +1/0 levels were on average 0.31 eV too low (28%), and its 0/−1 levels 0.13 eV too high (12%). On SiC those of a C adatom over a second-layer C, which may not be the measured centre, were 2.01 eV too high (62%). Against 46 measured levels of main-group defects in bulk crystals, placed in the middle of such stacks' channels, HSE06 gave a value for 43, and was 0.13 eV off on average (7% of the gap). That missed our marks, but beat predicting no change between like cases. Against 24 measured levels of transition metals placed likewise, HSE06 was 0.18 eV off on average (13% of the gap). That passed our check. Against 9 measured levels in insulators, which are less surely assigned, HSE06 gave a value for 7, and was 0.54 eV off on average (8% of the insulator's calculated gap), mostly too low. That missed our marks, but beat predicting no change between like cases. Against 36 measured valence offsets at insulators, HSE06 was 0.73 eV off on average (36% of their size), mostly too low. That missed our marks, but beat predicting no change between like cases. HSE06's isotropic hyperfine couplings were a median of 22% from 9 measured ones. That missed our marks, but beat predicting no change between like cases. For SiO₂ on relaxed Si₀.₂₅Ge₀.₇₅(001), the HSE06 barrier for electrons from Si₀.₂₅Ge₀.₇₅ into amorphous SiO₂, as a mean over its interfaces, is 0.81 eV (26%) under one laboratory's measurement. On SiO₂ on relaxed Si₀.₂₅Ge₀.₇₅(001): The alloy's order has two planes of pure Ge and two of half Ge in turn, which a trend with depth will follow."], "members": [{"member": "a dangling bond on Ge, backed by two Ge and one Si, at H109, 0.5 Å into the Si₀.₂₅Ge₀.₇₅ from interface 2, relaxed Si₀.₂₅Ge₀.₇₅(001) under SiO₂", "note": "At mid-gap HSE06 has the charge −1 when bare, and 0 with the passivant. The stack was built round an H atom at this site, so a larger passivant may have less room than one that was there as the insulator grew.", "HSE06": 2.87, "HISS": 3.07, "r²SCAN": 3.0}, {"member": "a dangling bond on Ge, backed by two Ge and one Si, at H112, 0.5 Å into the Si₀.₂₅Ge₀.₇₅ from interface 2, relaxed Si₀.₂₅Ge₀.₇₅(001) under SiO₂", "note": "At mid-gap HSE06 has the charge −1 when bare, and 0 with the passivant. The stack was built round an H atom at this site, so a larger passivant may have less room than one that was there as the insulator grew.", "HSE06": 3.27, "HISS": 3.38, "r²SCAN": 3.38}, {"member": "a dangling bond on Ge, backed by two Si and one Ge, at H106, 0.9 Å into the Si₀.₂₅Ge₀.₇₅ from interface 1, relaxed Si₀.₂₅Ge₀.₇₅(001) under SiO₂", "note": "At mid-gap HSE06 has the charge −1 when bare, and 0 with the passivant. The stack was built round an H atom at this site, so a larger passivant may have less room than one that was there as the insulator grew.", "HSE06": 3.21, "HISS": 3.41, "r²SCAN": 3.35}, {"member": "a dangling bond on Ge, backed by two Si and one Ge, at H107, 1.4 Å into the Si₀.₂₅Ge₀.₇₅ from interface 1, relaxed Si₀.₂₅Ge₀.₇₅(001) under SiO₂", "note": "The stack was built round an H atom at this site, so a larger passivant may have less room than one that was there as the insulator grew.", "HSE06": 2.89, "HISS": 2.96, "r²SCAN": 3.07}], "agreement": {"margin": 0.05, "all methods": {"on_each_member's_sign": {"agree": 4, "disagree": 0}, "on_each_pair's_order": {"agree": 4, "disagree": 1, "too_close_to_tell": 1}}, "HISS against HSE06": {"on_each_member's_sign": {"agree": 4, "disagree": 0}, "on_each_pair's_order": {"agree": 4, "disagree": 0, "too_close_to_tell": 2}, "mean_difference": 0.145, "mean_absolute_difference_as_percent_of_the_mean_size": 4.7, "mean_absolute_difference_in_changes_between_members_as_percent_of_their_mean_size": 31.6}, "r²SCAN against HSE06": {"on_each_member's_sign": {"agree": 4, "disagree": 0}, "on_each_pair's_order": {"agree": 4, "disagree": 0, "too_close_to_tell": 2}, "mean_difference": 0.14, "mean_absolute_difference_as_percent_of_the_mean_size": 4.6, "mean_absolute_difference_in_changes_between_members_as_percent_of_their_mean_size": 14.5}}}, {"quantity": "the energy that passivation takes up, in eV, with atoms exchanged with their elements and the Fermi level at mid-gap in Si₀.₂₅Ge₀.₇₅", "methods_and_checks": ["Plane-wave PAW DFT, with waves that fade out about a cutoff of 510 eV and end at 561, the one k-point (¼, ¼, ¼) and 0.01 eV of Gaussian smearing. The meta-GGA r²SCAN and the screened hybrid HSE06 each relaxed all the atoms, at a fixed lattice. The learned potential PET-MAD proposed the forms. Each defect is in its lowest held charge, and a group such as OH is whole unless a note says otherwise. A layer's band edges are calculated apart, in the same functional on a k-mesh, and lined up by the potential at its inner atoms. They are the bulk material's, and lack a thin layer's confinement, though a monolayer's are those of the lone sheet. A crystal's have r²SCAN's shift from spin–orbit coupling, which nothing else has, and a glass's lie in the tails of its bands. Against 10 measured activation energies of H₂'s reaction with dangling bonds and of the H's loss, with zero-point terms, HSE06 was 0.35 eV off on average (16% of their size). That missed our marks, but beat predicting no change between like cases. The others' mean misses were: HISS 0.36 eV (17%), r²SCAN 0.39 eV (18%). At the Si and Ge of a channel, its barriers counted from H₂ in the gas were on average 0.33 eV too low (21%), and its energies to free an H atom 0.48 eV too high (18%). Some of the measured barriers count from H₂ dissolved in the oxide, which could move that first error by 0.1 eV (6%) either way. Those are all in Si, SiGe, SiC or SiO₂, and no other material's, passivant's or step's energy was checked. r²SCAN's anharmonic X–H stretches were on average 2.6% from 12 measured ones, some of them on free surfaces. That failed our check, as it did no better between like cases than predicting no change. Against 10 measured levels of dangling bonds at Si and SiC under SiO₂, HSE06 was 0.58 eV off on average (28% of the gap). That failed our check, as it did no better between like cases than predicting no change. On Si its +1/0 levels were on average 0.31 eV too low (28%), and its 0/−1 levels 0.13 eV too high (12%). On SiC those of a C adatom over a second-layer C, which may not be the measured centre, were 2.01 eV too high (62%). Against 46 measured levels of main-group defects in bulk crystals, placed in the middle of such stacks' channels, HSE06 gave a value for 43, and was 0.13 eV off on average (7% of the gap). That missed our marks, but beat predicting no change between like cases. Against 24 measured levels of transition metals placed likewise, HSE06 was 0.18 eV off on average (13% of the gap). That passed our check. Against 9 measured levels in insulators, which are less surely assigned, HSE06 gave a value for 7, and was 0.54 eV off on average (8% of the insulator's calculated gap), mostly too low. That missed our marks, but beat predicting no change between like cases. Against 36 measured valence offsets at insulators, HSE06 was 0.73 eV off on average (36% of their size), mostly too low. That missed our marks, but beat predicting no change between like cases. HSE06's isotropic hyperfine couplings were a median of 22% from 9 measured ones. That missed our marks, but beat predicting no change between like cases. For SiO₂ on relaxed Si₀.₂₅Ge₀.₇₅(001), the HSE06 barrier for electrons from Si₀.₂₅Ge₀.₇₅ into amorphous SiO₂, as a mean over its interfaces, is 0.81 eV (26%) under one laboratory's measurement. On SiO₂ on relaxed Si₀.₂₅Ge₀.₇₅(001): The alloy's order has two planes of pure Ge and two of half Ge in turn, which a trend with depth will follow."], "members": [{"member": "a dangling bond on Ge, backed by two Ge and one Si, at H109, 0.5 Å into the Si₀.₂₅Ge₀.₇₅ from interface 2, relaxed Si₀.₂₅Ge₀.₇₅(001) under SiO₂", "note": "At mid-gap HSE06 has the charge −1 when bare, and 0 with the passivant. The stack was built round an H atom at this site, so a larger passivant may have less room than one that was there as the insulator grew.", "HSE06": -1.56, "HISS": -1.86, "r²SCAN": -1.71}, {"member": "a dangling bond on Ge, backed by two Ge and one Si, at H112, 0.5 Å into the Si₀.₂₅Ge₀.₇₅ from interface 2, relaxed Si₀.₂₅Ge₀.₇₅(001) under SiO₂", "note": "At mid-gap HSE06 has the charge −1 when bare, and 0 with the passivant. The stack was built round an H atom at this site, so a larger passivant may have less room than one that was there as the insulator grew.", "HSE06": -1.97, "HISS": -2.17, "r²SCAN": -2.08}, {"member": "a dangling bond on Ge, backed by two Si and one Ge, at H106, 0.9 Å into the Si₀.₂₅Ge₀.₇₅ from interface 1, relaxed Si₀.₂₅Ge₀.₇₅(001) under SiO₂", "note": "At mid-gap HSE06 has the charge −1 when bare, and 0 with the passivant. The stack was built round an H atom at this site, so a larger passivant may have less room than one that was there as the insulator grew.", "HSE06": -1.91, "HISS": -2.2, "r²SCAN": -2.05}, {"member": "a dangling bond on Ge, backed by two Si and one Ge, at H107, 1.4 Å into the Si₀.₂₅Ge₀.₇₅ from interface 1, relaxed Si₀.₂₅Ge₀.₇₅(001) under SiO₂", "note": "The stack was built round an H atom at this site, so a larger passivant may have less room than one that was there as the insulator grew.", "HSE06": -1.59, "HISS": -1.76, "r²SCAN": -1.77}], "agreement": {"margin": 0.05, "all methods": {"on_each_member's_sign": {"agree": 4, "disagree": 0}, "on_each_pair's_order": {"agree": 4, "disagree": 1, "too_close_to_tell": 1}}, "HISS against HSE06": {"on_each_member's_sign": {"agree": 4, "disagree": 0}, "on_each_pair's_order": {"agree": 4, "disagree": 0, "too_close_to_tell": 2}, "mean_difference": -0.24, "mean_absolute_difference_as_percent_of_the_mean_size": 13.7, "mean_absolute_difference_in_changes_between_members_as_percent_of_their_mean_size": 31.0}, "r²SCAN against HSE06": {"on_each_member's_sign": {"agree": 4, "disagree": 0}, "on_each_pair's_order": {"agree": 4, "disagree": 0, "too_close_to_tell": 2}, "mean_difference": -0.145, "mean_absolute_difference_as_percent_of_the_mean_size": 8.3, "mean_absolute_difference_in_changes_between_members_as_percent_of_their_mean_size": 14.2}}}]}